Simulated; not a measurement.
{"formula": "C8H6AgN3", "space_group": "P2_1/c", "property": "electric field gradients and quadrupole couplings", "method": {"name": "r²SCAN+rVV10", "program": "dft", "known_error": "In our tests on 74 crystals, 83 quadrupole couplings of various elements lay typically 10% from the measured ones, and within 25% four times in five, though small ones can be far off."}, "notes": ["The gradients are for atoms at rest. Vzz is the tensor's principal value of largest size. A coupling is the size of eQVzz/h, for the isotope's tabulated quadrupole moment Q (Stone, IAEA, INDC(NDS)-0833, 2021). A site's number counts its element's sites in the structure's order.", "Our tests had no ²H, and no ¹⁴N in a molecule. Where water or a CH₃, NH₃ or NH₄ group turns, a measured coupling is an average, and can be far smaller.", "The remaining notes are on the crystal's structure and ground state.", "The gap in r²SCAN+rVV10 is typically 20 to 30% too narrow, by our tests."], "caution": "Some of these results are doubtful; see the notes after them.", "values": {"sites": {"Ag": {"Vzz_1e21_V_per_m2": -22.1, "asymmetry": 0.96}, "C1": {"Vzz_1e21_V_per_m2": 2.87, "asymmetry": 0.63}, "C2": {"Vzz_1e21_V_per_m2": 2.68, "asymmetry": 0.14}, "C3": {"Vzz_1e21_V_per_m2": -1.91, "asymmetry": 0.28}, "C4": {"Vzz_1e21_V_per_m2": 3.3, "asymmetry": 0.29}, "C5": {"Vzz_1e21_V_per_m2": 2.85, "asymmetry": 0.64}, "C6": {"Vzz_1e21_V_per_m2": -1.91, "asymmetry": 0.21}, "C7": {"Vzz_1e21_V_per_m2": 2.5, "asymmetry": 0.14}, "C8": {"Vzz_1e21_V_per_m2": -0.96, "asymmetry": 0.73}, "N1": {"Vzz_1e21_V_per_m2": -8.06, "asymmetry": 0.2, "Vzz_axis": "at 58° to its shortest bond (to C)", "isotope": "14N", "quadrupole_coupling_size_MHz": 3.98, "highest_NQR_line_MHz": 3.18}, "N2": {"Vzz_1e21_V_per_m2": -4.26, "asymmetry": 0.63, "Vzz_axis": "at 50° to its shortest bond (to C)", "isotope": "14N", "quadrupole_coupling_size_MHz": 2.1, "highest_NQR_line_MHz": 1.91}, "N3": {"Vzz_1e21_V_per_m2": -4.5, "asymmetry": 0.53, "Vzz_axis": "at 55° to its shortest bond (to C)", "isotope": "14N", "quadrupole_coupling_size_MHz": 2.23, "highest_NQR_line_MHz": 1.96}, "H1": {"Vzz_1e21_V_per_m2": 2.89, "asymmetry": 0.07, "isotope": "2H", "quadrupole_coupling_size_MHz": 0.2, "highest_NQR_line_MHz": 0.154}, "H2": {"Vzz_1e21_V_per_m2": 3.0, "asymmetry": 0.09, "isotope": "2H", "quadrupole_coupling_size_MHz": 0.207, "highest_NQR_line_MHz": 0.16}, "H3": {"Vzz_1e21_V_per_m2": 2.81, "asymmetry": 0.08, "isotope": "2H", "quadrupole_coupling_size_MHz": 0.194, "highest_NQR_line_MHz": 0.149}, "H4": {"Vzz_1e21_V_per_m2": 2.85, "asymmetry": 0.08, "isotope": "2H", "quadrupole_coupling_size_MHz": 0.197, "highest_NQR_line_MHz": 0.152}, "H5": {"Vzz_1e21_V_per_m2": 2.81, "asymmetry": 0.08, "isotope": "2H", "quadrupole_coupling_size_MHz": 0.194, "highest_NQR_line_MHz": 0.149}, "H6": {"Vzz_1e21_V_per_m2": 2.98, "asymmetry": 0.09, "isotope": "2H", "quadrupole_coupling_size_MHz": 0.206, "highest_NQR_line_MHz": 0.159}}}, "structure": {"cell": {"a": 6.429, "b": 13.018, "c": 10.419, "beta": 124.6}, "sites": [["Ag", "4e", 0.0771, 0.0385, 0.2388], ["C", "4e", 0.0597, 0.2307, 0.8729], ["C", "4e", 0.16, 0.1556, 0.9867], ["C", "4e", 0.2131, 0.0627, 0.6477], ["C", "4e", 0.4147, 0.1274, 0.0634], ["C", "4e", 0.4334, 0.2486, 0.3984], ["C", "4e", 0.4353, 0.068, 0.6568], ["C", "4e", 0.4487, 0.6782, 0.485], ["C", "4e", 0.4746, 0.5488, 0.3169], ["N", "4e", 0.1912, 0.2207, 0.3276], ["N", "4e", 0.2376, 0.5109, 0.2478], ["N", "4e", 0.4003, 0.0022, 0.2367], ["H", "4e", 0.0394, 0.1186, 0.0146], ["H", "4e", 0.0422, 0.107, 0.5772], ["H", "4e", 0.1374, 0.753, 0.6861], ["H", "4e", 0.2504, 0.6613, 0.4318], ["H", "4e", 0.462, 0.7086, 0.1395], ["H", "4e", 0.4864, 0.1174, 0.5958]], "relaxed_in": "r²SCAN+rVV10", "starting_structure": "a measured one from the Crystallography Open Database"}, "ground_state": {"method": "r²SCAN+rVV10", "program": "dft", "energy_above_hull_meV_per_atom": 232, "magnetic_order": "none"}, "notes_on_the_results": {"notes": ["By Löwdin's projections, N1's p orbital along the axis of Vzz holds 1.60 electrons, and the two across it 1.17 each on average; N2's p orbital along the axis of Vzz holds 1.51 electrons, and the two across it 1.24 each on average; N3's p orbital along the axis of Vzz holds 1.51 electrons, and the two across it 1.24 each on average. These counts move charge from anions to cations, so they compare only between sites with like neighbours, and to about 0.03 electron. In our tests such counts followed large changes of a gradient, but not always those of about 10%.", "Where the asymmetry is near 1, Vzz's sign and axis say little."]}, "run_times": {"this_property": ["r²SCAN+rVV10 single point with electric field gradients (72 atoms, 60 k-points): 26 s on 16 vCPUs (AMD EPYC).", "r²SCAN+rVV10 single point (72 atoms, 60 k-points): 41 s on 16 vCPUs (AMD EPYC).", "Together these used 18 vCPU-minutes."]}}